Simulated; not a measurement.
{"formula": "YFe2BC", "space_group": "Cmcm", "property": "Bader charges", "method": {"name": "r²SCAN, with Bader's analysis of the density", "program": "our DFT code", "known_error": "In our tests on over 100 crystals, our DFT code's and VASP's mean charges of an element differed by 0.01 e in the median, and by about 0.3 e at most, in perchlorates, where our DFT code's match a calculation with all the electrons."}, "notes": ["A Bader charge is not an oxidation state: in a salt it's usually smaller, and in an alloy it also counts how the atoms share the space.", "Our own script averages the atoms' charges, and gives any maximum of the density on a bond between two like atoms of a non-metal or metalloid to those atoms.", "Electrons between the atoms, as in an electride, count as an atom's unless the density has a maximum there.", "The remaining notes are on the crystal's structure and ground state.", "r²SCAN puts the magnetic metals Cr, Fe and Co too low in energy beside many of their compounds, so one that has been made can seem unstable, most of all where that element is among its competing phases.", "r²SCAN can give a metal moments that are too large, or that the real one lacks, and can choose the wrong order."], "structure": {"cell": {"a": 3.454, "b": 10.21, "c": 6.761}, "sites": [["Y", "4c", 0, 0.4565, 0.25], ["Fe", "8f", 0, 0.1754, 0.0627], ["B", "4c", 0, 0.732, 0.25], ["C", "4a", 0, 0, 0]], "relaxed_in": "r²SCAN", "starting_structure": "a calculated one from the Alexandria database"}, "values": {"mean_charges_e": {"Y": 1.81, "Fe": 0.33, "B": -0.92, "C": -1.55}, "mean_basin_volumes_Å3": {"Y": 12.7, "Fe": 11.3, "B": 11.9, "C": 12.4}}, "ground_state": {"method": "r²SCAN", "program": "our DFT code", "energy_above_hull_meV_per_atom": 101, "magnetic_order": "antiferromagnetic"}, "run_times": {"this_property": ["Our DFT code, r²SCAN single point with Bader charges (20 atoms, 384 k-points, spin-polarised): 59 s on 16 vCPUs (AMD EPYC)."]}}